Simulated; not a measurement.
{"formula": "CaCuAu4", "space_group": "C2/m", "property": "optical response and colour of a metal", "method": {"name": "r²SCAN", "program": "dft", "known_error": "In our tests on 21 metals, its reflectance near 633 nm missed the measured one by 4 percentage points in the median, but by 19 to 28 in copper, TiN and AuAl₂, and in an earlier test by 38 in VN."}, "notes": ["The spectrum is that of independent particles, without local fields or spin–orbit coupling. The free electrons' damping isn't calculated, but taken as 0.1 eV. The transitions between bands are smeared by 0.1 eV, and their lifetimes, which would smooth peaks and dips, are left out.", "A reflectance is a flat surface's at normal incidence, and the colour is that of its mirror reflection in daylight. They and ε are means over polarisations. The film is free-standing and has that mean ε, and the sunlight is AM1.5G. The sphere is far smaller than the wavelength, and a value for a range is a mean over photon energy.", "r²SCAN puts the filled d bands of Au too high, so any transitions from them begin too low, in a true metal by some tenths of an eV.", "The lowest plasmon is taken as the first energy at which ε₁ rises through zero with an ε₂ under 2, or under 5 if that zero is sharp."], "values": {"unscreened_plasma_energy_of_free_electrons_eV": 4.43, "least_unscreened_plasma_energy_over_polarisations_eV": 3.83, "polarisation_of_plasmon_and_onset": "in the direction in which the crystal conducts best", "lowest_plasmon_eV": null, "interband_onset_eV": null, "reflectance_percent": {"450 nm": 50, "550 nm": 58, "633 nm": 64, "650 nm": 64}, "permittivity_at_633_nm": {"ε1": -8.6, "ε2": 13}, "interband_ε2": {"0.5 eV": 71, "0.75 eV": 52, "1 eV": 42, "1.25 eV": 30, "1.5 eV": 23, "2 eV": 13, "3 eV": 8.8, "5 eV": 5.4}, "plasmonic_quality_−ε1/ε2_at_633_nm": 0.64, "colour_CIELAB": {"L*": 81, "a*": 2, "b*": 8, "C*": 8}, "sunlight_absorbed_by_an_opaque_piece_percent": 35, "daylight_through_a_10_nm_film_percent": 35, "width_of_hyperbolic_range_eV": 0.0, "absorption_of_a_small_sphere_in_water_um2_per_um3": {"400 to 700 nm": 24, "700 to 1350 nm": 4.6}, "mean_interband_ε2_from_800_to_2500_nm": 41}, "structure": {"cell": {"a": 13.237, "b": 6.781, "c": 5.39, "beta": 111.18}, "sites": [["Ca", "4i", 0.2123, 0, 0.1624], ["Cu", "4i", 0.4798, 0, 0.2644], ["Au", "4g", 0, 0.2013, 0], ["Au", "4i", 0.3185, 0, 0.7613], ["Au", "8j", 0.1153, 0.2045, 0.5796]], "relaxed_in": "r²SCAN", "starting_structure": "a calculated one from the Alexandria database"}, "ground_state": {"method": "r²SCAN", "program": "dft", "energy_above_hull_meV_per_atom": 58, "magnetic_order": "none"}, "notes_on_the_results": {"notes": ["The free electrons' plasma energy is 4.43 eV (5.0 along b, 4.4 nearly perpendicular to the bc plane and 3.8 at 6° from c). The plasmon is given for light polarised in the direction in which the crystal conducts best. That polarisation's ε₁ first rises through zero at 8.03 eV, but with an ε₂ of 2.5 that is too damped to count as a plasmon. With such a loss a zero counts only if its width is under a fifth of its energy, and this one's width is 7.80 eV. That polarisation has no plasmon up to 23 eV.", "For light polarised in the direction in which the crystal conducts best, the ε₂ of the transitions between bands is already over 1 at 0.3 eV, the lowest energy that is looked at, so no onset is given.", "At 633 nm, by axis, ε is −12 + 11i along b, −9.1 + 15i at 3° from c and −4.7 + 14i nearly perpendicular to the bc plane. Depending on the polarisation, the reflectance runs from 56 to 71%, a contrast of 15 points.", "The absorption of a small sphere of it in water has no strong, clear peak between 0.5 and 5 eV, but rises to 74 μm² per μm³ by 5 eV. The sphere's plasmon needs ε₁ near −3.5 and a small ε₂.", "From 5.02 eV to 5.86 eV, ε₁ is negative for one polarisation and positive for another, and that is the widest of several such stretches. But to count as hyperbolic it has to be larger in size than ε₂ in both, and no such range is 0.05 eV wide. Within that stretch it comes nearest at 5.28 eV, where ε is −1.0 + 5.6i at 33° from a and 0.20 + 5.1i at 12° from c."]}, "run_times": {"this_property": ["r²SCAN single point with independent-particle optics (12 atoms, 300 k-points, 150-point k-mesh for the optics, 182 bands, k·p interpolation between the k-points): 2.2 min on 16 vCPUs (Intel Xeon)."]}}